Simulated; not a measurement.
{"step": "SiH3SiH* → SiH3* + SiH*", "face": "CoSi₂(111)", "about": "Part of a network of reactions for the thermal atomic layer deposition of CoSi2 on itself. The slab was cut from the crystal at rev-vdW-DF2's lattice (a = 5.349 Å), and is 10.7 Å thick, with its lowest 50% of atoms held and Si outermost. In rev-vdW-DF2 it had the lowest surface energy of 18 endings of 9 low-index faces that aren't polar, each in its smallest cell, at chemical potentials midway between those of the film's equilibria with its two neighbouring solids. In rev-vdW-DF2's tests of this slab with Cl, CO and an adatom, a finer k-mesh than the energies' moved an energy of adsorption by up to 0.02 eV (1.6%), a wider cell (where the site was the same) by 0.01 eV (1.2%), and more held layers by 0.09 eV (7.5%), where the percentages are of those energies' mean size.", "method": "Plane-wave PAW DFT in our DFT code. rev-vdW-DF2 made the structures and vibrations, from starts that learned potentials proposed, and r²SCAN+rVV10, optB88-vdW and RPBE are single points on those structures. optB88-vdW is close kin to rev-vdW-DF2, so their agreement shows little, and RPBE has no dispersion, so it binds large fragments too weakly. A star marks what is adsorbed. Each fragment is alone in its cell on a clean face, where a film that grows is crowded and rough. Energies are electronic, with no zero-point energy unless they say so. The slab is Co36Si72, with its lowest 54 atoms held, in a cell of 1.12 nm² by 27.5 Å, with a dipole correction. Its k-mesh is 2×2 shifted for structures and 3×3 shifted for energies, which are extrapolated from a Gaussian smearing of 0.2 eV. Each energy had a search for lower electronic states. rev-vdW-DF2's also tested for a magnet, and the other methods have spin only where it found one. Wavenumbers are with the slab held still, so by the reduced mass the stretch of a bond to one of its atoms is too low, by up to about half where that atom is much the lighter. Reactants and products are each at their lowest found, and apart, from runs that aren't among those timed here. Atoms count as bonded within 1.22 times the sum of their covalent radii plus 0.1 Å, and hollows of different stacking aren't told apart.", "search": "The learned potential PET-MAD began 18 scans and 40 guesses with the bonds half made, and refined the lowest, which it also tried at 24 other places. Another learned potential climbed from 32 copies of the lowest tops. DFT tried 3 of the lowest paths, and a lower one may exist. Moves between sites and conformers are taken to be faster than the step. One calculator jumped between all these structures, which is the likely cause of any warning on its trajectory's energy.", "known_errors": ["Against 15 barriers of small molecules on Ru, Rh, Ir and NiAl, derived from measurements (three are those of functionals that match molecular beams, one of them RPBE), the mean absolute error was 0.41 eV (46% of the mean size) in rev-vdW-DF2, 0.50 (55%) in r²SCAN+rVV10, 0.35 (39%) in optB88-vdW and 0.16 (18%) in RPBE. On average rev-vdW-DF2 put the 7 from the gas 0.56 eV (77%) too low, the 5 splittings on the surface 0.29 eV (31%) too low and the 3 recombinations 0.28 eV (22%) too high. In rev-vdW-DF2, 29 differences between them of over 0.2 eV (0.87 on average) were 58% off, and 86% had the right sign. So rev-vdW-DF2 missed our pass mark (0.2 eV and 25%, with differences under 50% off and 85% right in sign). RPBE met it. Trends between faces are barely tested. No measured case had a halogen, a precursor or a large ligand, or was on Mo or a silicide.", "A random 162 steps were searched again on PET-MAD alone, about three times as hard and from another seed. In rev-vdW-DF2 its top was over 0.1 eV lower (about 14% of a typical barrier) in 24, and that much higher in 11. Only 10 of the lower ones were converged saddles that lead to the products, and those were at most 0.5 eV lower.", "As a test of the program alone, VASP made r²SCAN+rVV10 single points on the same structures for 1099 steps of smaller fragments without spin. Its barriers differed from our DFT code's by a mean 0.004 eV (0.6% of their mean size), and by at most 0.03."], "outcome": "The top is a saddle that was converged on DFT's forces, with a negative curvature along its mode. DFT relaxations from its two sides gave the structures before and after it. Those could stop at 0.05 eV/Å, so either may be a shelf and no true minimum. The Si–Si distance is already 3.19 Å in the minimum before this saddle, which is past what counts as a bond. ", "top_above_the_reactants_eV": {"rev-vdW-DF2": 0.43, "r²SCAN+rVV10": 0.26, "optB88-vdW": 0.58, "RPBE": 0.62, "range": "0.36 eV, 76% of their mean size (0.32 eV without RPBE)"}, "reaction_energy_eV": {"rev-vdW-DF2": -0.66, "r²SCAN+rVV10": -0.94, "optB88-vdW": -0.46, "RPBE": -0.68, "range": "0.48 eV, 70% of their mean size (0.48 eV without RPBE)", "signs": "agree"}, "rates": {"about": "By transition-state theory, at kT/h over the highest in free energy of the top and the two sides, with no tunnelling, diffusion or count of equivalent paths. Where two fragments meet, a constant is per site, and is to be multiplied by both coverages. The adsorbate's atoms vibrate harmonically on a rigid slab, with imaginary modes and those under 50 cm⁻¹ raised to that, which understates the entropy of what is loosely bound.", "°C": [200, 300, 400], "forward": {"rev-vdW-DF2_zero_point_change_to_the_top_eV": -0.06, "rev-vdW-DF2_prefactor_over_the_top_at_300_°C_per_s": "6.0e+11", "log10_rate_constant_per_s": {"rev-vdW-DF2": [7.8, 8.5, 9.0], "r²SCAN+rVV10": [9.6, 10.0, 10.3], "optB88-vdW": [6.2, 7.2, 7.9], "RPBE": [5.7, 6.8, 7.6], "range": [3.9, 3.2, 2.7], "range_without_RPBE": [3.4, 2.8, 2.4]}}, "backward": {"rev-vdW-DF2_zero_point_change_to_the_top_eV": -0.06, "rev-vdW-DF2_prefactor_over_the_top_at_300_°C_per_s": "4.9e+12", "log10_rate_constant_per_s": {"rev-vdW-DF2": [1.7, 3.6, 5.0], "r²SCAN+rVV10": [0.4, 2.6, 4.1], "optB88-vdW": [2.2, 4.1, 5.4], "RPBE": [-0.6, 1.8, 3.4], "range": [2.8, 2.3, 2.0], "range_without_RPBE": [1.8, 1.5, 1.3]}}}, "in_rev-vdW-DF2": {"apart": {"SiH3SiH*": "Si to 1 Co and 2 Si", "SiH3*": "Si to 1 Co and 3 Si", "SiH*": "Si to 3 Co and 4 Si"}, "along_the_path": {"before": {"eV_against_the_top_on_the_structures_mesh": -0.08, "parting_Si1–Si3_Å": 3.19, "bonded": "Si to 1 Co and 2 Si; Si to 1 Co and 1 Si; H to 1 Co"}, "top": {"eV_against_the_top_on_the_structures_mesh": 0.0, "parting_Si1–Si3_Å": 3.31, "bonded": "Si to 1 Co and 3 Si; Si to 1 Co and 1 Si; H to 1 Co"}, "after": {"eV_against_the_top_on_the_structures_mesh": -0.15, "parting_Si1–Si3_Å": 3.71, "bonded": "Si to 1 Co and 2 Si; Si to 1 Co and 1 Si; H to 1 Co"}}, "at_the_top": {"bonds_to_the_slab_Å": {"Si1–Co(s)": [2.16], "Si1–Si(s)": [2.4, 2.62, 2.63], "Si3–Si(s)": [2.3], "Si3–Co(s)": [2.36], "H4–Co(s)": [1.58]}, "own_bonds_Å": {"Si1–H2": 1.49, "Si3–H4": 1.74, "Si3–H5": 1.49, "Si3–H6": 1.49}, "bader_charge_e": 0.03, "bader_charges_e": {"Si1": 0.75, "H2": -0.6, "Si3": 1.56, "H4": -0.42, "H5": -0.64, "H6": -0.63}, "work_function_eV": {"clean": 5.15, "with_it": 4.63}, "d_band_centre_of_the_bonded_atoms_when_clean_eV": -1.26, "largest_move_of_a_slab_atom_Å": 0.34, "wavenumbers_cm-1": "129i 74 174 201 264 305 319 355 407 450 558 592 889 973 1574 2125 2132 2151", "structure_Å": "Si1 0.00 0.00 1.37; H2 0.30 -0.02 2.83; Si3 1.38 2.97 1.85; H4 2.60 3.95 1.08; H5 2.20 2.00 2.63; H6 0.82 4.04 2.73; Co(s) 0.18 0.19 -0.77; Si(s) -1.81 -0.96 0.13; Si(s) 2.06 -0.97 0.07; Si(s) 0.03 2.30 0.10; Co(s) 2.09 3.47 -0.34"}}, "run_times": ["a search for a fragment's poses with the learned potential PET-MAD (114 atoms): 399 s on 16 vCPUs (AMD EPYC).", "a search for a step's saddles with the learned potential PET-MAD (114 atoms): 2,949 s on 16 vCPUs (AMD EPYC).", "rev-vdW-DF2 search for a saddle and its ends in our DFT code, with the learned potential PET-MAD choosing the steps, 6 runs (114 atoms): 333 to 834 s each on 16 vCPUs (AMD EPYC).", "rev-vdW-DF2 relaxation of a slab in our DFT code (108 atoms): 32 s on 16 vCPUs (AMD EPYC).", "rev-vdW-DF2 single point on a slab in our DFT code, with a search for lower electronic states, 3 runs (108 to 114 atoms): 19 to 386 s each on 16 vCPUs (AMD EPYC).", "r²SCAN+rVV10 single point on a slab in our DFT code, with a search for lower electronic states, 2 runs (108 to 114 atoms): 115 to 420 s each on 16 vCPUs (AMD EPYC, Intel Xeon).", "optB88-vdW single point on a slab in our DFT code, with a search for lower electronic states, 2 runs (108 to 114 atoms): 45 to 76 s each on 16 vCPUs (AMD EPYC).", "RPBE single point on a slab in our DFT code, with a search for lower electronic states, 2 runs (108 to 114 atoms): 34 to 67 s each on 16 vCPUs (AMD EPYC).", "searches for saddles and their ends with a learned potential, and not DFT (114 atoms): 26 s on one shared H100.", "rev-vdW-DF2 force constants of an adsorbate by finite differences in our DFT code (114 atoms): 654 s on 16 vCPUs (AMD EPYC)."]}